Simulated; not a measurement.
{"step": "CH3O* → HCHO* + H*", "face": "CsCl-type RuSi(110)", "about": "Part of a network of reactions for the thermal atomic layer deposition of RuSi on itself. The slab was cut from the crystal at rev-vdW-DF2's lattice (a = 2.931 Å), and is 6.3 Å thick, with its lowest 50% of atoms held and Ru and Si outermost. In rev-vdW-DF2 it had the lowest surface energy of 8 endings of 5 low-index faces that aren't polar, each in its smallest cell, at chemical potentials midway between those of the film's equilibria with its two neighbouring solids. In rev-vdW-DF2's tests of this slab with Cl, CO and an adatom, a finer k-mesh than the energies' moved an energy of adsorption by up to 0.03 eV (1.5%), a wider cell (where the site was the same) by 0.02 eV (1.1%), and more held layers by 0.04 eV (2.2%), where the percentages are of those energies' mean size. The film is taken to be this form of the crystal, though it may grow in another, or be amorphous.", "method": "Plane-wave PAW DFT in our DFT code. rev-vdW-DF2 made the structures and vibrations, from starts that learned potentials proposed, and r²SCAN+rVV10, optB88-vdW and RPBE are single points on those structures. optB88-vdW is close kin to rev-vdW-DF2, so their agreement shows little, and RPBE has no dispersion, so it binds large fragments too weakly. A star marks what is adsorbed. Each fragment is alone in its cell on a clean face, where a film that grows is crowded and rough. Energies are electronic, with no zero-point energy unless they say so. The slab is Ru32Si32, with its lowest 32 atoms held, in a cell of 0.97 nm² by 22.5 Å, with a dipole correction. Its k-mesh is 2×2 shifted for structures and 3×3 for energies, which are extrapolated from a Gaussian smearing of 0.2 eV. Each energy had a search for lower electronic states. rev-vdW-DF2's also tested for a magnet, and the other methods have spin only where it found one. Wavenumbers are with the slab held still, so by the reduced mass the stretch of a bond to one of its atoms is too low, by up to about half where that atom is much the lighter. Reactants and products are each at their lowest found, and apart, from runs that aren't among those timed here. Atoms count as bonded within 1.22 times the sum of their covalent radii plus 0.1 Å, and hollows of different stacking aren't told apart.", "search": "The learned potential PET-MAD began 18 scans and 40 guesses with the bonds half made, and refined the lowest, which it also tried at 24 other places. Another learned potential climbed from 32 copies of the lowest tops. DFT tried 2 of the lowest paths, and a lower one may exist. Moves between sites and conformers are taken to be faster than the step. One calculator jumped between all these structures, which is the likely cause of any warning on its trajectory's energy.", "known_errors": ["Against 15 barriers of small molecules on Ru, Rh, Ir and NiAl, derived from measurements (three are those of functionals that match molecular beams, one of them RPBE), the mean absolute error was 0.41 eV (46% of the mean size) in rev-vdW-DF2, 0.50 (55%) in r²SCAN+rVV10, 0.35 (39%) in optB88-vdW and 0.16 (18%) in RPBE. On average rev-vdW-DF2 put the 7 from the gas 0.56 eV (77%) too low, the 5 splittings on the surface 0.29 eV (31%) too low and the 3 recombinations 0.28 eV (22%) too high. In rev-vdW-DF2, 29 differences between them of over 0.2 eV (0.87 on average) were 58% off, and 86% had the right sign. So rev-vdW-DF2 missed our pass mark (0.2 eV and 25%, with differences under 50% off and 85% right in sign). RPBE met it. Trends between faces are barely tested. No measured case had a halogen, a precursor or a large ligand, or was on Mo or a silicide.", "A random 162 steps were searched again on PET-MAD alone, about three times as hard and from another seed. In rev-vdW-DF2 its top was over 0.1 eV lower (about 14% of a typical barrier) in 24, and that much higher in 11. Only 10 of the lower ones were converged saddles that lead to the products, and those were at most 0.5 eV lower.", "As a test of the program alone, VASP made r²SCAN+rVV10 single points on the same structures for 1099 steps of smaller fragments without spin. Its barriers differed from our DFT code's by a mean 0.004 eV (0.6% of their mean size), and by at most 0.03."], "outcome": "The top is a saddle that was converged on DFT's forces, with a negative curvature along its mode. DFT relaxations from its two sides gave the structures before and after it. Those could stop at 0.05 eV/Å, so either may be a shelf and no true minimum.", "top_above_the_reactants_eV": {"rev-vdW-DF2": 1.05, "r²SCAN+rVV10": 1.1, "optB88-vdW": 1.2, "RPBE": 1.26, "range": "0.21 eV, 18% of their mean size (0.15 eV without RPBE)"}, "reaction_energy_eV": {"rev-vdW-DF2": 0.52, "r²SCAN+rVV10": 0.56, "optB88-vdW": 0.63, "RPBE": 0.76, "range": "0.24 eV, 39% of their mean size (0.11 eV without RPBE)", "signs": "agree"}, "rates": {"about": "By transition-state theory, at kT/h over the highest in free energy of the top and the two sides, with no tunnelling, diffusion or count of equivalent paths. Where two fragments meet, a constant is per site, and is to be multiplied by both coverages. The adsorbate's atoms vibrate harmonically on a rigid slab, with imaginary modes and those under 50 cm⁻¹ raised to that, which understates the entropy of what is loosely bound.", "°C": [200, 300, 400], "forward": {"rev-vdW-DF2_zero_point_change_to_the_top_eV": -0.15, "rev-vdW-DF2_prefactor_over_the_top_at_300_°C_per_s": "6.2e+11", "log10_rate_constant_per_s": {"rev-vdW-DF2": [2.2, 3.9, 5.1], "r²SCAN+rVV10": [1.7, 3.5, 4.8], "optB88-vdW": [0.6, 2.6, 4.0], "RPBE": [-0.1, 2.0, 3.5], "range": [2.3, 1.9, 1.6], "range_without_RPBE": [1.6, 1.3, 1.1]}}, "backward": {"rev-vdW-DF2_zero_point_change_to_the_top_eV": -0.01, "rev-vdW-DF2_prefactor_over_the_top_at_300_°C_per_s": "7.4e+12", "log10_rate_constant_per_s": {"rev-vdW-DF2": [7.3, 8.3, 9.0], "r²SCAN+rVV10": [7.2, 8.2, 9.0], "optB88-vdW": [6.9, 7.9, 8.7], "RPBE": [7.6, 8.5, 9.2], "range": [0.7, 0.6, 0.5], "range_without_RPBE": [0.4, 0.4, 0.3]}}}, "in_rev-vdW-DF2": {"apart": {"CH3O*": "O to 1 Si", "HCHO*": "C to 1 Ru and 1 Si; O to 1 Si", "H*": "H to 1 Ru"}, "along_the_path": {"before": {"eV_against_the_top_on_the_structures_mesh": -1.01, "parting_C1–H3_Å": 1.1, "bonded": "O to 1 Si"}, "top": {"eV_against_the_top_on_the_structures_mesh": 0.0, "parting_C1–H3_Å": 1.69, "bonded": "C to 1 Ru; H to 1 Ru; O to 1 Si"}, "after": {"eV_against_the_top_on_the_structures_mesh": -0.3, "parting_C1–H3_Å": 2.51, "bonded": "C to 1 Ru and 1 Si; H to 2 Ru and 1 Si; O to 1 Si"}}, "at_the_top": {"bonds_to_the_slab_Å": {"C1–Ru(s)": [2.31], "H3–Ru(s)": [1.65], "O5–Si(s)": [1.7]}, "own_bonds_Å": {"C1–H2": 1.1, "C1–H4": 1.1, "C1–O5": 1.42}, "bader_charge_e": -0.9, "bader_charges_e": {"C1": 0.36, "H2": 0.04, "H3": -0.06, "H4": 0.04, "O5": -1.29}, "work_function_eV": {"clean": 5.14, "with_it": 4.99}, "d_band_centre_of_the_bonded_atoms_when_clean_eV": -1.33, "largest_move_of_a_slab_atom_Å": 0.52, "wavenumbers_cm-1": "740i 116 171 203 267 435 606 779 937 1133 1230 1428 1897 2939 2999", "structure_Å": "C1 0.00 0.00 2.21; H2 0.34 1.01 2.48; H3 1.12 -0.95 1.38; H4 0.38 -0.71 2.96; O5 -1.41 -0.10 2.16; Ru(s) 0.67 -0.17 0.00; Si(s) -1.84 -0.19 0.52"}}, "run_times": ["a search for a fragment's poses with the learned potential PET-MAD (69 atoms): 172 s on 16 vCPUs (AMD EPYC).", "a search for a step's saddles with the learned potential PET-MAD (69 atoms): 704 s on 16 vCPUs (AMD EPYC).", "rev-vdW-DF2 search for a saddle and its ends in our DFT code, with the learned potential PET-MAD choosing the steps (69 atoms): 682 s on 16 vCPUs (AMD EPYC).", "rev-vdW-DF2 relaxation of a slab in our DFT code (64 atoms): 22 s on 16 vCPUs (AMD EPYC).", "rev-vdW-DF2 single point on a slab in our DFT code, with a search for lower electronic states, 3 runs (64 to 69 atoms): 13 to 220 s each on 16 vCPUs (AMD EPYC).", "r²SCAN+rVV10 single point on a slab in our DFT code, with a search for lower electronic states, 2 runs (64 to 69 atoms): 57 to 132 s each on 16 vCPUs (AMD EPYC).", "optB88-vdW single point on a slab in our DFT code, with a search for lower electronic states, 2 runs (64 to 69 atoms): 25 to 64 s each on 16 vCPUs (AMD EPYC).", "RPBE single point on a slab in our DFT code, with a search for lower electronic states, 2 runs (64 to 69 atoms): 15 to 33 s each on 16 vCPUs (AMD EPYC).", "searches for saddles and their ends with a learned potential, and not DFT (69 atoms): 6 s on one shared H100.", "rev-vdW-DF2 force constants of an adsorbate by finite differences in our DFT code (69 atoms): 341 s on 16 vCPUs (AMD EPYC)."]}